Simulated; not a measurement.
{"formula": "HgZnBr4", "space_group": "I4_1/a", "property": "effective masses", "method": {"name": "r²SCAN+rVV10 without spin–orbit coupling or phonons, as the bare bands' conductivity masses, averaged over each edge's carriers at 300 K", "program": "The DFT code and BoltzTraP2 26.3.1", "known_error": "In our tests against HSE06 with spin–orbit coupling, r²SCAN's mean masses were 8% off for the electrons of 12 semiconductors and 13% off for the holes of nine, which were mostly too light."}, "notes": ["A carrier's mass is the harmonic mean over directions.", "The distance to the next band is the least at one k-point, among the states within 0.1 eV of the edge.", "Spin–orbit coupling on its heavy atoms can change the masses markedly.", "Spin–orbit coupling splits a degenerate valence top, and can make the holes' density-of-states mass lighter.", "The remaining notes are on the crystal's structure and ground state.", "The gap of a halide in r²SCAN+rVV10 is typically 25 to 35% too narrow, by our tests.", "With spin–orbit coupling a gap in r²SCAN+rVV10 is usually too narrow, so it needn't be nearer the real one than the gap without."], "values": {"electron_mass_mₑ": 0.32, "electron_masses_by_direction_mₑ": {"in the ab plane": 0.29, "along c": 0.37}, "electron_density_of_states_mass_mₑ": 0.31, "effective_density_of_conduction_states_at_300_K_per_cm3": 4.2e+18, "conduction_bottom_at": "Γ", "distance_to_the_next_conduction_band_eV": 0.9, "hole_mass_mₑ": 1.7, "hole_masses_by_direction_mₑ": {"in the ab plane": 1.5, "along c": 2.3}, "hole_density_of_states_mass_mₑ": 3.3, "effective_density_of_valence_states_at_300_K_per_cm3": 1.5e+20, "valence_top_at": "Γ", "distance_to_the_next_valence_band_eV": 0.0}, "structure": {"origin_choice": 2, "cell": {"a": 5.678, "c": 22.62}, "sites": [["Hg", "4a", 0, 0.25, 0.125], ["Zn", "4b", 0, 0.25, 0.625], ["Br", "16f", 0.2278, 0.0135, 0.6929]], "relaxed_in": "r²SCAN+rVV10", "starting_structure": "a calculated one from the Alexandria database"}, "ground_state": {"method": "r²SCAN+rVV10", "program": "dft", "energy_above_hull_meV_per_atom": 21, "magnetic_order": "none"}, "notes_on_the_results": {"notes": ["Two bands meet at the valence top, to within 5 meV."]}, "run_times": {"this_property": ["r²SCAN+rVV10 single point with band energies (12 atoms, 25 k-points, bands at 29 k-points): 13 s on 4 vCPUs (Intel Xeon).", "r²SCAN+rVV10 single point with band energies, 5 runs (12 atoms, 25 k-points): from 11 s (bands at 114 k-points) to 36 s (bands at 320 k-points) on 16 vCPUs (Intel Xeon), summing to 1.9 min.", "BoltzTraP2, band interpolation and Boltzmann transport (12 atoms, 6 bands, 553 irreducible k-points): 14 s on 4 vCPUs (AMD EPYC).", "Together these used 32 vCPU-minutes."]}}